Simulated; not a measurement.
{"formula": "Rb2KMg2F7", "space_group": "I4/mmm", "property": "relaxed structure and formation energy", "method": {"name": "r²SCAN", "program": "dft", "known_error": "On oxides and halides in our tests, it missed measured formation enthalpies by 0.07 eV per atom and volumes by 1% on average. Its competing phases and elements may have used any of our builds. Put on one zero, their energies agreed within 0.13 meV per atom in nine of ten, but about one magnetic run in fifty ended in another state."}, "notes": ["A learned potential took the relaxation's first steps, and DFT finished it. No distortion of lower symmetry was looked for, except any that an order of spins or orbitals brings, so the crystal may be unstable against one.", "The hull is built from a list of measured and predicted phases of these elements, in the same method. Most of those were relaxed by a learned potential and then loosely by DFT, which in a few left the potential's cell as it was.", "A label such as F1 counts that element's sites, in the structure's order.", "The formation energy is relative to bcc Rb, bcc K, hcp Mg and F₂ molecules.", "Our list of phases has no other structure of this formula, so none was compared.", "The gap of a halide in r²SCAN is typically 25 to 35% too narrow, by our tests."], "values": {"formation_energy_eV_per_atom": -3.455, "energy_above_hull_meV_per_atom": 1, "cohesive_energy_eV_per_atom": 4.45, "band_gap_eV": 7.52, "gap_is_direct": false, "least_direct_gap_eV": 7.73, "density_g_per_cm3": 3.7, "volume_Å3_per_atom": 14.66, "magnetic_order": "none", "dimensions_of_bonding": 3, "is_polar": false, "nearest_neighbours_Å": {"Mg–F": 1.99, "K–F": 2.81, "Rb–F": 2.84}, "neighbours": {"Rb": "9 F (4 at 2.84, 1 at 2.86 and 4 at 2.89 Å)", "K": "12 F (8 at 2.81 and 4 at 2.84 Å) [KF₁₂ cuboctahedron]", "Mg": "6 F (1 at 1.99, 1 at 2.00 and 4 at 2.01 Å) [MgF₆ octahedron]", "F1": "2 Mg at 1.99 Å (180° apart) and 4 K at 2.84 Å", "F2": "1 Mg at 2.00 Å and 5 Rb (4 at 2.84 and 1 at 2.86 Å)", "F3": "2 Mg at 2.01 Å (179° apart), 2 K at 2.81 Å and 2 Rb at 2.89 Å"}, "shortest_distances_of_other_pairs_Å": {"K–Mg": 3.47, "Rb–Mg": 3.51, "Mg–Mg": 3.97, "Rb–Rb": 3.99}, "lowest_mixture_of_other_formulas": [{"formula": "Rb2MgF4", "space_group": "I4/mmm", "share_of_atoms": 0.583, "formation_energy_eV_per_atom": -3.368, "structure_is_from": "the Materials Project"}, {"formula": "KMgF3", "space_group": "Pm-3m", "share_of_atoms": 0.417, "formation_energy_eV_per_atom": -3.577, "structure_is_from": "the Materials Project"}], "energy_above_that_mixture_meV_per_atom": 1}, "structure": {"cell": {"a": 4.021, "c": 21.761}, "sites": [["Rb", "4e", 0, 0, 0.1855], ["K", "2a", 0, 0, 0], ["Mg", "4e", 0, 0, 0.4088], ["F", "2b", 0, 0, 0.5], ["F", "4e", 0, 0, 0.317], ["F", "8g", 0, 0.5, 0.0904]], "relaxed_in": "r²SCAN", "before_relaxation": {"source": "a calculated one from the Alexandria database", "space_group": "I4/mmm", "cell": {"a": 4.091, "c": 22.117}, "sites": [["Rb", "4e", 0, 0, 0.1855], ["K", "2a", 0, 0, 0], ["Mg", "4e", 0, 0, 0.4084], ["F", "2b", 0, 0, 0.5], ["F", "4e", 0, 0, 0.3171], ["F", "8g", 0, 0.5, 0.0903]]}}, "notes_on_the_results": {"notes": ["Through its 6 F, Mg shares corners with 5 Mg (Mg–F–Mg 179 to 180°). That count leaves out Rb and K.", "The relaxed crystal is itself among the listed phases, one from Alexandria.", "No moments survive from a start with parallel spins.", "The band gap is indirect, from the zone-boundary point k = (0.5, 0.5, 0) to Γ. The least direct gap lies at Γ. Here k is in the reciprocal axes of the conventional cell."]}, "run_times": {"relaxation_and_ground_state": ["The learned potential PET-MAD, first guess at the structure, which DFT may not use (12 atoms): 10 s on 4 vCPUs (Intel Xeon).", "r²SCAN single point, 2 runs (12 atoms): 8 s (64 k-points, spin-polarised) and 14 s (243 k-points) on 4 vCPUs.", "r²SCAN relaxation (12 atoms, 64 k-points, 5 steps): 17 s on 4 vCPUs (Intel Xeon).", "r²SCAN single point with band energies, 2 runs (12 atoms, 64 k-points): 10 s (bands at 11 k-points) and 22 s (bands at 52 k-points) on 4 vCPUs (Intel Xeon).", "Together these used 5.4 vCPU-minutes."]}}